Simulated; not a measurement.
{"material": "A monolayer of AlGaSe₃ (Se–Al–Se–Ga–Se from the bottom), of α-In₂Se₃'s type", "series": ["Monolayers of α-In₂Se₃'s type, with X–Al–X–Ga–X from the bottom: the element X changes", "Monolayers of α-In₂Se₃'s type, with Se–X–Se–Ga–Se from the bottom: the element X changes", "Monolayers of α-In₂Se₃'s type, with Se–Al–Se–X–Se from the bottom: the element X changes", "Monolayers of α-In₂Se₃'s type, with Se–Al–X–Ga–Se from the bottom: the element X changes"], "method": "Plane-wave PAW DFT in VASP, with static nuclei and a dipole correction, for a free-standing layer. It's relaxed in r²SCAN+rVV10 at 600 eV and 9×9 k-points, and everything is relaxed again in each of r²SCAN, PBEsol and LDA. In PBEsol and LDA, in which some of its forms have small gaps, the energies of its path and forms are instead from single points on those structures, with 18×18 k-points. The polar form's lattice is relaxed. HSE06 gives single points on the r²SCAN+rVV10 structures, at 350 eV and 9×9 k-points. Levels are generalised Kohn–Sham ones, on the mesh and the lines of symmetry, or for HSE06 on its mesh and at the main method's edges and valleys. Spin–orbit coupling is left out unless it's named, and starts with spin were tried in r²SCAN+rVV10. The layer's type of structure is assumed, and it may never have been made in that form. The polar form is tested by shaking it and relaxing it again without symmetry, in one cell. A reversal is the same in every cell, on the polar form's lattice. Its path is a climbing-image elastic band without symmetry, by way of the lowest of several forms that lie midway between the polarities. Any other of those that lies under that band's top gets a band too, and the lowest top, to within 1%, is the barrier. It's tested for a lower way beside it, by its curvatures or, if it's a midway form, by a shake. HSE06's barrier is the summit of a curve through its energies and slopes at every point of r²SCAN+rVV10's path, and not its own saddle's. Real layers switch by nuclei and moving walls, so the barrier gives no coercive field or Curie temperature. The FFT grids are set by hand, so that compared runs share them, and VASP warns wherever one is under its accurate size.", "definitions": "The cell is hexagonal, with 5 atoms. In the polar form the planes are stacked as AbBcA from the bottom, so that the lower metal is fourfold and the upper one sixfold, and reversal swaps those. The polar shift is the middle anion's height over the metals' mean. A metal counts as sixfold if its second distance to that anion is under 1.38 times its first, unless both metals' are over 1.3 times and they have slid over 0.3 of the lattice constant from the stacking AbCaB. The potential's step is the electrostatic potential in the vacuum above less that below, and so is positive where the dipole points up. An electron's vacuum level is that much higher below than above. The polarisation is the dipole per area, which is ε₀ times the step. The barrier is the top of the path over the polar form, with that form's lattice held.", "known_errors": ["Against measurements, r²SCAN+rVV10's mean absolute error, as a share of their mean, is 0.4% for lattice constants (16 values; 8% in changes between like cases, with 15 of 16 the right way; mark met); 21% for polar displacements in the types of NbOI₂ and CuInP₂S₆ (8 values, mostly too low; 33% in changes between like cases, with 5 of 5 the right way; mark missed); 5% for the metals' pairing in NbOI₂'s type (3 values, mostly too high; 16% in changes between like cases, with 3 of 3 the right way; mark met); and it's right on whether one cell is polar, antipolar or centred for 17 of 17 compounds (mark met). The marks are our own, and were set beforehand. Nearly all those measurements are of bulk crystals, and some at room temperature. They don't include the lattices of SnS, SnSe, GeS or GeSe, on which the methods differ far more.", "Polarisations and barriers weren't checked against measurements. In an early sample of these monolayers, r²SCAN+rVV10's barriers differ from the RPA's by 4.6% (4 cases, mostly above, and 8% at worst). A barrier depends steeply on the lattice. Repeats with other shakes and four times the search found no lower form, and moved the relaxed barriers by up to 0.2 meV a cell in SnS, GeSe and In₂Se₃, and 2.5 meV (0.9%) in CuInP₂S₆.", "In an early sample, Quantum ESPRESSO differs from VASP by 0.1% (2 cases, mostly below, and 0.8% at worst) in the polarisation, and 3.0% (2 cases, and 47% at worst) in the barrier. Each such percentage is the sum of the differences' sizes over the sum of the values'. A later case can differ by more than the sample's worst.", "Band edges and gaps weren't checked against measurements. These methods' gaps, HSE06's included, are usually under a free layer's quasiparticle gap."], "verdict": {"r²SCAN+rVV10": "The polar form is a local minimum.", "r²SCAN": "The polar form is a local minimum.", "PBEsol": "The polar form is a local minimum.", "LDA": "The polar form is a local minimum.", "methods_agree_on_whether_it_has_a_stable_polar_form": "yes", "lower_forms": "Another form, listed below or met on the path of reversal, lies under it by at least 333 meV a cell in r²SCAN+rVV10, 335 meV a cell in r²SCAN, 392 meV a cell in PBEsol and 396 meV a cell in LDA."}, "form_relaxed_from_a_polar_start": {"r²SCAN+rVV10": {"lattice_A": [3.772], "thickness_A": 6.26, "polar_shift_A": 0.336}, "r²SCAN": {"lattice_A": [3.787], "thickness_A": 6.25, "polar_shift_A": 0.335}, "PBEsol": {"lattice_A": [3.763], "thickness_A": 6.29, "polar_shift_A": 0.355}, "LDA": {"lattice_A": [3.732], "thickness_A": 6.25, "polar_shift_A": 0.355}, "r²SCAN+rVV10_bonds_A": ["Al: 1 Se at 2.30, 3 Se at 2.44", "Ga: 3 Se at 2.50, 3 Se at 2.72"], "polarisation_pC_per_m": {"r²SCAN+rVV10": -12.59, "r²SCAN": -12.43, "PBEsol": -11.46, "LDA": -11.7, "HSE06": -12.7}, "potential's_step_V": {"r²SCAN+rVV10": -1.422, "r²SCAN": -1.404, "PBEsol": -1.294, "LDA": -1.322, "HSE06": -1.435}, "gap_eV": {"r²SCAN+rVV10": 1.425, "r²SCAN": 1.455, "PBEsol": 1.045, "PBEsol with spin–orbit coupling": 1.036, "LDA": 0.989, "HSE06": 1.864}, "valence_and_conduction_edges_against_the_vacuum_above_eV": {"r²SCAN+rVV10": [-6.387, -4.961], "r²SCAN": [-6.387, -4.932], "PBEsol": [-6.027, -4.982], "PBEsol with spin–orbit coupling": [-6.013, -4.977], "LDA": [-6.188, -5.199], "HSE06": [-6.63, -4.765]}, "their_places": {"r²SCAN+rVV10": ["0.28 of the way from Γ to M", "M"], "PBEsol with spin–orbit coupling": ["0.28 of the way from Γ to M", "M"], "HSE06": ["0.28 of the way from Γ to M", "M"]}}, "reversed_form_on_the_same_lattice": {"energy_meV_per_cell": {"r²SCAN+rVV10": -330.7, "r²SCAN": -332.7, "PBEsol": -389.9, "LDA": -394.4, "HSE06": -370.3}, "potential's_step_V": {"r²SCAN+rVV10": 1.749, "r²SCAN": 1.735, "PBEsol": 1.613, "LDA": 1.646, "HSE06": 1.803}, "r²SCAN+rVV10_bonds_A": ["Al: 3 Se at 2.49, 3 Se at 2.67", "Ga: 1 Se at 2.33, 3 Se at 2.45"], "gap_eV": {"r²SCAN+rVV10": 1.633, "r²SCAN": 1.615, "PBEsol": 1.167, "PBEsol with spin–orbit coupling": 1.132, "LDA": 1.15, "HSE06": 2.03}, "valence_and_conduction_edges_against_the_vacuum_above_eV": {"r²SCAN+rVV10": [-5.118, -3.485], "r²SCAN": [-5.143, -3.528], "PBEsol": [-4.863, -3.697], "PBEsol with spin–orbit coupling": [-4.825, -3.693], "LDA": [-4.994, -3.844], "HSE06": [-5.338, -3.308]}, "their_places": {"r²SCAN+rVV10": ["0.24 of the way from Γ to M", "Γ"], "PBEsol with spin–orbit coupling": ["Γ", "Γ"], "HSE06": ["0.24 of the way from Γ to M", "Γ"]}}, "other_forms'_energies_on_that_lattice_meV_per_cell": {"with sixfold metals and the middle anion centred (AbCaB)": {"r²SCAN+rVV10": 224.32, "r²SCAN": 273.29, "PBEsol": 51.74, "LDA": 38.94, "HSE06": 235.38}, "with sixfold metals and the middle anion off-centre": {"r²SCAN+rVV10": 25.81, "PBEsol": -88.64, "LDA": -98.23}, "polar, but stacked as AbBaC": {"r²SCAN+rVV10": -5.11, "r²SCAN": -5.4, "PBEsol": -2.91, "LDA": -2.65}}, "other_forms'_energies_on_their_own_lattices_meV_per_cell": {"with sixfold metals and the middle anion centred (AbCaB)": {"r²SCAN+rVV10": 158.85, "r²SCAN": 205.39, "PBEsol": -11.02, "LDA": -20.85}, "with sixfold metals and the middle anion off-centre": {"r²SCAN+rVV10": -5.69, "r²SCAN": 24.85, "PBEsol": -130.82, "LDA": -139.36}, "polar, but stacked as AbBaC": {"r²SCAN+rVV10": -5.15, "r²SCAN": -5.44, "PBEsol": -2.99, "LDA": -2.75}, "with the polarity reversed": {"r²SCAN+rVV10": -333.29, "r²SCAN": -335.36, "PBEsol": -391.71, "LDA": -396.01}}, "reversal_with_the_lattice_held": {"barrier_meV_per_cell": {"r²SCAN+rVV10": 8.23, "r²SCAN": 3.66, "PBEsol": 7.46, "LDA": 6.71, "HSE06": 0.81}, "barrier_back_from_the_reversed_form_meV_per_cell": {"r²SCAN+rVV10": 338.93, "r²SCAN": 336.37, "PBEsol": 397.35, "LDA": 401.08}, "methods_agree_that_the_top_is_above_the_polar_form": "yes", "route": {"r²SCAN+rVV10": "Relaxed along its whole length. On part of it both metals are fourfold. Another band has its top at 8.3 meV.", "r²SCAN": "Relaxed along its whole length. On part of it both metals are fourfold.", "PBEsol": "Relaxed along its whole length. On part of it both metals are sixfold.", "LDA": "Relaxed along its whole length. On part of it both metals are sixfold. Another band has its top at 6.7 meV."}, "r²SCAN+rVV10_path": {"distance_over_all_atoms_A": [0.0, 0.35, 0.68, 1.02, 1.35, 1.69, 2.11, 2.46, 2.79, 3.15, 3.47, 3.78, 4.12, 4.47], "energy_meV_per_cell": [0.0, 2.2, 6.3, 8.2, 3.1, -7.0, -16.4, -28.1, -52.4, -100.2, -180.6, -261.8, -313.3, -330.7], "HSE06_energy_meV_per_cell": [0.0, 0.7, 0.2, -4.3, -14.3, -27.3, -41.0, -57.2, -86.1, -137.9, -220.3, -300.9, -352.5, -370.3], "polar_shift_A": [0.34, 0.32, 0.29, 0.24, 0.17, 0.1, 0.02, -0.04, -0.12, -0.21, -0.28, -0.34, -0.38, -0.39], "potential's_step_V": [-1.42, -1.36, -1.2, -0.97, -0.7, -0.46, -0.19, 0.04, 0.38, 0.82, 1.26, 1.57, 1.71, 1.75], "bonds_at_the_top_A": ["Al: 1 Se at 2.29, 2 Se at 2.44, 1 Se at 2.45", "Ga: 1 Se at 2.44, 1 Se at 2.47, 1 Se at 2.49, 1 Se at 2.50, 1 Se at 3.02, 1 Se at 3.05"], "largest_force_left_at_the_top_eV_per_A": 0.007}}, "other_forms_in_larger_cells": {"search": "The learned potential PET-MAD relaxed 96 shaken starts in cells of 1×1, 2×1, 1×2, 3×1 and 2×2, on the polar form's lattice. r²SCAN+rVV10 then roughly relaxed its lowest other forms, which can lead back to one that is listed above.", "r²SCAN+rVV10": [{"cell": "1×1", "energy_over_the_polar_form_meV_per_cell": -321.0, "space_group_within_0.1_A": "P3m1", "size_of_its_step_V": 1.73, "thickness_A": 6.21}, {"cell": "2×2", "energy_over_the_polar_form_meV_per_cell": -130.0, "space_group_within_0.1_A": "P1", "size_of_its_step_V": 0.61, "thickness_A": 6.49}]}, "r²SCAN+rVV10_structure_relaxed_from_a_polar_start": {"cell_A": [[3.267, -1.8862, 0.0], [3.267, 1.8862, 0.0], [0.0, 0.0, 21.0]], "fractional_positions": {"Se": "0.0000 0.0000 0.3509; 0.3333 0.3333 0.5130; 0.0000 0.0000 0.6490", "Al": "0.3333 0.3333 0.4035", "Ga": "0.6667 0.6667 0.5905"}}, "run_times": ["r²SCAN+rVV10 relaxation in VASP, 9 runs (5 atoms): 184 to 808 s each on 8 vCPUs (AMD EPYC, Intel Xeon).", "r²SCAN+rVV10 single point and bands in VASP, 2 runs (5 atoms): 142 to 143 s each on 16 vCPUs (AMD EPYC, Intel Xeon).", "r²SCAN+rVV10 relaxation in VASP, 17 runs (5 atoms): 309 to 1,958 s each on 16 vCPUs (AMD EPYC, Intel Xeon).", "r²SCAN+rVV10 elastic band in VASP, 7 runs (5 atoms): 1,169 to 2,040 s each on 32 vCPUs (AMD EPYC, Intel Xeon).", "r²SCAN relaxation in VASP, 8 runs (5 atoms): 167 to 494 s each on 8 vCPUs (AMD EPYC).", "r²SCAN single point and bands in VASP, 2 runs (5 atoms): 109 to 113 s each on 16 vCPUs (AMD EPYC).", "r²SCAN relaxation in VASP, 13 runs (5 atoms): 189 to 1,865 s each on 16 vCPUs (AMD EPYC, Intel Xeon).", "r²SCAN elastic band in VASP, 2 runs (5 atoms): 1,021 to 2,011 s each on 32 vCPUs (AMD EPYC, Intel Xeon).", "PBEsol relaxation in VASP, 18 runs (5 atoms): 44 to 1,650 s each on 8 vCPUs (AMD EPYC, Intel Xeon).", "PBEsol single point and bands in VASP, 2 runs (5 atoms): 74 to 78 s each on 8 vCPUs (AMD EPYC, Intel Xeon).", "PBEsol single point and bands with spin–orbit coupling in VASP, 2 runs (5 atoms): 173 to 188 s each on 16 vCPUs (AMD EPYC).", "PBEsol elastic band in VASP, 2 runs (5 atoms): 389 to 1,888 s each on 32 vCPUs (AMD EPYC).", "PBEsol single points in VASP, 8 runs (5 atoms): 36 to 56 s each on 8 vCPUs (AMD EPYC, Intel Xeon).", "PBEsol single points in VASP, 18 runs (5 atoms): 47 to 84 s each on 32 vCPUs (AMD EPYC, Intel Xeon).", "PBEsol single points in VASP, 2 runs (5 atoms): 65 to 76 s each on 16 vCPUs (Intel Xeon).", "LDA relaxation in VASP, 20 runs (5 atoms): 35 to 1,873 s each on 8 vCPUs (AMD EPYC, Intel Xeon).", "LDA single point and bands in VASP, 2 runs (5 atoms): 63 to 76 s each on 8 vCPUs (Intel Xeon).", "LDA elastic band in VASP, 3 runs (5 atoms): 1,005 to 1,891 s each on 32 vCPUs (AMD EPYC).", "LDA single points in VASP, 8 runs (5 atoms): 32 to 52 s each on 8 vCPUs (AMD EPYC, Intel Xeon).", "LDA single points in VASP, 19 runs (5 atoms): 42 to 78 s each on 32 vCPUs (AMD EPYC, Intel Xeon).", "LDA single points in VASP, 2 runs (5 atoms): 69 to 71 s each on 16 vCPUs (Intel Xeon).", "HSE06 single point in VASP, 17 runs (5 atoms): 229 to 1,955 s each on 32 vCPUs (AMD EPYC, Intel Xeon).", "r²SCAN+rVV10 single points with spin in VASP (5 atoms): 433 s on 16 vCPUs (AMD EPYC).", "r²SCAN+rVV10 single points with spin in VASP (5 atoms): 378 s on 8 vCPUs (AMD EPYC).", "a search for other forms with the learned potential PET-MAD (20 atoms): 167 s on 16 vCPUs (AMD EPYC).", "r²SCAN+rVV10 single points in VASP (5 atoms): 89 s on 8 vCPUs (AMD EPYC).", "r²SCAN+rVV10 relaxation in VASP (20 atoms): 1,119 s on 32 vCPUs (AMD EPYC).", "r²SCAN+rVV10 single points in VASP (20 atoms): 274 s on 16 vCPUs (Intel Xeon)."]}